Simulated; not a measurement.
{"formula": "K2Pd(CN)4", "space_group": "P2_1/c", "property": "spin–orbit splittings at the band edges", "method": {"name": "r²SCAN with spin–orbit coupling", "program": "dft", "known_error": "In our tests on 11 semiconductors with no atom heavier than tellurium, r²SCAN's split-off energies were typically 5% under the measured ones (in Carrier and Wei, arXiv:cond-mat/0403409), while its gaps are usually too narrow, and its spin splittings have had only one test against measurement (Sakano et al., arXiv:1205.3005)."}, "notes": ["The bands, and so the gap, were made self-consistent with spin–orbit coupling, with no atom moved.", "The crystal has an inversion, which with time reversal keeps every level twofold, so no band's spins are split.", "Coordinates of k are in the reciprocal axes of the conventional cell.", "The remaining notes are on the crystal's structure and ground state.", "The gap in r²SCAN is typically 20 to 30% too narrow, by our tests."], "values": {"r²SCAN_gap_without_the_coupling_eV": 4.26, "r²SCAN_gap_with_the_coupling_eV": 4.22, "valence_top_at": "zone-boundary point k = (0.5, 0, 0)", "conduction_bottom_at": "zone-boundary point k = (0.5, 0, 0)", "valence_spin_splitting_meV": 0, "valence_spin_splitting_coefficient_α_eV_Å": 0, "conduction_spin_splitting_meV": 0, "conduction_spin_splitting_coefficient_α_eV_Å": 0}, "structure": {"cell": {"a": 4.304, "b": 7.831, "c": 13.279, "beta": 93.23}, "sites": [["K", "4e", 0.2791, 0.0468, 0.6551], ["Pd", "2a", 0, 0, 0], ["C", "4e", 0.157, 0.221, 0.9504], ["C", "4e", 0.1601, 0.6228, 0.3832], ["N", "4e", 0.2452, 0.1464, 0.425], ["N", "4e", 0.2472, 0.7004, 0.3155]], "relaxed_in": "r²SCAN", "starting_structure": "a calculated one from the Materials Project"}, "ground_state": {"method": "r²SCAN", "program": "dft", "energy_above_hull_meV_per_atom": 94, "magnetic_order": "none"}, "notes_on_the_results": {"notes": ["Without the coupling, neither edge is a threefold level that lies clear of the other bands, so no split-off energy is given."]}, "run_times": {"this_property": ["r²SCAN+SOC single point with band energies (22 atoms, 30 k-points, with a search for the band edges over many further k-points): 23 s on 16 vCPUs (AMD EPYC)."]}}